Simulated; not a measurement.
{"formula": "Ca3MgPd4", "space_group": "P4/mmm", "property": "electric field gradients and quadrupole couplings", "method": {"name": "r²SCAN", "program": "our DFT code", "known_error": "In our tests on 74 crystals, 83 quadrupole couplings of various elements lay typically 10% from the measured ones, and within 25% four times in five, though small ones can be far off."}, "notes": ["The gradients are for atoms at rest. Vzz is the tensor's principal value of largest size. A coupling is the size of eQVzz/h, for the isotope's tabulated quadrupole moment Q (Stone, IAEA, INDC(NDS)-0833, 2021). A site's number counts its element's sites in the structure's order."], "caution": "Some of these results are doubtful; see the notes after them.", "structure": {"cell": {"a": 3.404, "c": 13.823}, "sites": [["Ca", "1a", 0, 0, 0], ["Ca", "2g", 0, 0, 0.2609], ["Mg", "1b", 0, 0, 0.5], ["Pd", "2h", 0.5, 0.5, 0.1307], ["Pd", "2h", 0.5, 0.5, 0.3968]], "relaxed_in": "r²SCAN", "starting_structure": "a calculated one from the Alexandria database"}, "values": {"sites": {"Ca1": {"Vzz_1e21_V_per_m2": -0.93, "asymmetry": 0.0, "isotope": "43Ca", "quadrupole_coupling_size_MHz": 0.913, "highest_NQR_line_MHz": 0.196}, "Ca2": {"Vzz_1e21_V_per_m2": -1.13, "asymmetry": 0.0, "isotope": "43Ca", "quadrupole_coupling_size_MHz": 1.11, "highest_NQR_line_MHz": 0.238}, "Mg": {"Vzz_1e21_V_per_m2": 0.23, "asymmetry": 0.0, "Vzz_axis": "along c", "isotope": "25Mg", "quadrupole_coupling_size_MHz": 1.11, "highest_NQR_line_MHz": 0.333}, "Pd1": {"Vzz_1e21_V_per_m2": 3.04, "asymmetry": 0.0, "isotope": "105Pd", "quadrupole_coupling_size_MHz": 48.5, "highest_NQR_line_MHz": 14.6}, "Pd2": {"Vzz_1e21_V_per_m2": null}}}, "ground_state": {"method": "r²SCAN", "program": "our DFT code", "energy_above_hull_meV_per_atom": 40, "magnetic_order": "none"}, "notes_on_the_results": {"notes": ["In 10²¹ V/m², Vzz comes out as −0.1 (asymmetry 0.00) at Pd2. That isn't given as a value, since it changes much with the k-points.", "At Mg, a coarser mesh of k-points changes the gradient by 7%.", "The gradient at Pd1 is what is left of large parts that cancel. In our repeats of gradients over 0.3 × 10²¹ V/m² that passed our other checks, our DFT code's and VASP's sizes differed by over a quarter at 3 of 36 sites of Pd and 12 of 55 of Pt.", "At Ca1, Ca2 and Pd1, a coarser mesh of k-points may change the gradient by up to a quarter, or by 0.04 × 10²¹ V/m² where it is small."]}, "run_times": {"this_property": ["Our DFT code, r²SCAN single point with electric field gradients (8 atoms, 2,312 k-points): 12 s on 16 vCPUs (AMD EPYC).", "Our DFT code, r²SCAN single point with electric field gradients (8 atoms, 1,176 k-points): 20 s on 4 vCPUs (AMD EPYC).", "Together these used 4.5 vCPU-minutes."]}}